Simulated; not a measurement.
{"formula": "As2Se2S", "space_group": "C2/m", "property": "infrared spectrum", "method": {"name": "r²SCAN+rVV10, from the harmonic vibrations at Γ and the Born charges, with the response to a field in r²SCAN", "program": "dft", "known_error": "In our tests of r²SCAN on 200 measured infrared and Raman lines of 41 crystals, half of the frequencies were within 1.6% and nine in ten within 7%, soft ones worst, but no intensity was compared with a measurement."}, "notes": ["By symmetry, the optical modes are 10Ag + 5Bg, seen in Raman spectra alone; and 4Au + 8Bu, seen in infrared spectra alone.", "Only a few kinds of bond are examined in naming a mode's motion, so it may also stretch others.", "The lines are at their harmonic, transverse frequencies. Stability away from Γ wasn't calculated. Intensities are areas, averaged over directions and for a mole of the formula as it's written. A relative one has the largest as 100, and is null where symmetry forbids the line. Brackets give the direction of the field that is absorbed. Only the main shares of the kinetic energy are given."], "caution": "The crystal's structure or ground state is in some doubt; see the notes after the results.", "values": {"infrared_active_lines": 12, "strongest_line_cm-1": 98, "its_intensity_km_per_mol": 952, "total_intensity_km_per_mol": 3026, "highest_polar_longitudinal_frequency_cm-1": 345, "lines": [{"frequency_cm-1": 47, "symmetry": "Ag", "relative_intensity": null, "raman_active": true, "kinetic_energy": "Se 67%, As 29%"}, {"frequency_cm-1": 50, "symmetry": "Bg", "relative_intensity": null, "raman_active": true, "kinetic_energy": "As 59%, Se 40%"}, {"frequency_cm-1": 57, "symmetry": "Ag", "relative_intensity": null, "raman_active": true, "kinetic_energy": "As 53%, Se 46%"}, {"frequency_cm-1": 59, "symmetry": "Bu (⊥ b)", "relative_intensity": 4, "raman_active": false, "kinetic_energy": "As 49%, Se 46%"}, {"frequency_cm-1": 71, "symmetry": "Au (∥ b)", "relative_intensity": 26, "raman_active": false, "kinetic_energy": "As 75%, Se 25%"}, {"frequency_cm-1": 75, "symmetry": "Bg", "relative_intensity": null, "raman_active": true, "kinetic_energy": "As 82%, Se 18%"}, {"frequency_cm-1": 94, "symmetry": "Ag", "relative_intensity": null, "raman_active": true, "kinetic_energy": "Se 68%, As 31%"}, {"frequency_cm-1": 98, "symmetry": "Au (∥ b)", "relative_intensity": 100, "raman_active": false, "kinetic_energy": "Se 61%, As 33%", "motion": "stretches As–Se"}, {"frequency_cm-1": 99, "symmetry": "Bu (⊥ b)", "relative_intensity": 4, "raman_active": false, "kinetic_energy": "Se 66%, As 32%"}, {"frequency_cm-1": 114, "symmetry": "Ag", "relative_intensity": null, "raman_active": true, "kinetic_energy": "Se 54%, As 46%"}, {"frequency_cm-1": 122, "symmetry": "Bg", "relative_intensity": null, "raman_active": true, "kinetic_energy": "Se 81%", "motion": "stretches As–Se"}, {"frequency_cm-1": 130, "symmetry": "Bu (⊥ b)", "relative_intensity": 0, "raman_active": false, "kinetic_energy": "As 44%, Se 40%, S 15%"}, {"frequency_cm-1": 133, "symmetry": "Ag", "relative_intensity": null, "raman_active": true, "kinetic_energy": "As 61%, Se 27%"}, {"frequency_cm-1": 153, "symmetry": "Au (∥ b)", "relative_intensity": 64, "raman_active": false, "kinetic_energy": "Se 42%, As 37%, S 20%", "motion": "stretches As–Se"}, {"frequency_cm-1": 164, "symmetry": "Ag", "relative_intensity": null, "raman_active": true, "kinetic_energy": "S 45%, As 31%, Se 24%", "motion": "stretches As–S and As–Se"}, {"frequency_cm-1": 164, "symmetry": "Bg", "relative_intensity": null, "raman_active": true, "kinetic_energy": "Se 54%, As 46%", "motion": "stretches As–Se"}, {"frequency_cm-1": 176, "symmetry": "Bu (⊥ b)", "relative_intensity": 0, "raman_active": false, "kinetic_energy": "Se 55%, S 28%, As 18%", "motion": "stretches As–Se"}, {"frequency_cm-1": 189, "symmetry": "Au (∥ b)", "relative_intensity": 5, "raman_active": false, "kinetic_energy": "S 64%, Se 25%", "motion": "stretches As–S"}, {"frequency_cm-1": 195, "symmetry": "Bg", "relative_intensity": null, "raman_active": true, "kinetic_energy": "S 88%"}, {"frequency_cm-1": 211, "symmetry": "Bu (⊥ b)", "relative_intensity": 76, "raman_active": false, "kinetic_energy": "As 40%, S 30%, Se 29%", "motion": "stretches As–Se and As–S"}, {"frequency_cm-1": 217, "symmetry": "Ag", "relative_intensity": null, "raman_active": true, "kinetic_energy": "S 45%, Se 29%, As 26%", "motion": "stretches As–Se"}, {"frequency_cm-1": 242, "symmetry": "Ag", "relative_intensity": null, "raman_active": true, "kinetic_energy": "As 55%, Se 41%", "motion": "stretches As–Se"}, {"frequency_cm-1": 248, "symmetry": "Bu (⊥ b)", "relative_intensity": 4, "raman_active": false, "kinetic_energy": "Se 49%, As 44%", "motion": "stretches As–Se"}, {"frequency_cm-1": 252, "symmetry": "Ag", "relative_intensity": null, "raman_active": true, "kinetic_energy": "As 40%, Se 38%, S 22%", "motion": "stretches As–Se"}, {"frequency_cm-1": 260, "symmetry": "Bu (⊥ b)", "relative_intensity": 7, "raman_active": false, "kinetic_energy": "As 54%, S 27%, Se 19%", "motion": "stretches As–Se and As–S"}, {"frequency_cm-1": 304, "symmetry": "Ag", "relative_intensity": null, "raman_active": true, "kinetic_energy": "S 66%, As 28%", "motion": "stretches As–S"}, {"frequency_cm-1": 328, "symmetry": "Bu (⊥ b)", "relative_intensity": 27, "raman_active": false, "kinetic_energy": "S 66%, As 31%", "motion": "stretches As–S"}]}, "structure": {"cell": {"a": 20.328, "b": 3.684, "c": 6.697, "beta": 108.7}, "sites": [["As", "4i", 0.1452, 0, 0.3189], ["As", "4i", 0.3272, 0, 0.1258], ["Se", "4i", 0.0879, 0, 0.9375], ["Se", "4i", 0.4243, 0, 0.597], ["S", "4i", 0.2545, 0, 0.7811]], "relaxed_in": "r²SCAN+rVV10", "starting_structure": "a calculated one from the Alexandria database"}, "ground_state": {"method": "r²SCAN+rVV10", "program": "dft", "energy_above_hull_meV_per_atom": 39, "magnetic_order": "none"}, "notes_on_the_results": {"notes": ["The Born charges, as means over directions and each element's atoms, are 3.87 for As, −2.23 for Se and −3.27 for S. A line's dipole needn't follow from the mean Born charges, since their principal values run from 0.55 to 6.90 for As, from −4.09 to −0.46 for Se and from −4.23 to −2.13 for S.", "The remaining notes are on the crystal's structure and ground state.", "The crystal's relaxation moved far from the starting structure.", "Another structure of this formula, one from our own calculations in space group P1, whose strongest bonds, judged by their lengths, form layers, lies 38 meV per atom below the crystal.", "At its size, the gap in r²SCAN+rVV10 is typically 20 to 40% too narrow, by our tests, and can be under half the real one."]}, "run_times": {"this_property": ["r²SCAN+rVV10 finite-difference Γ-point phonons with their ground state (10 atoms, 135 k-points): 2.5 min on 16 vCPUs (AMD EPYC).", "r²SCAN DFPT permittivity and Born charges with their ground state (10 atoms, 135 k-points, 600-point k-mesh for the density and further k-points of its own for the field's response): 2.6 min on 16 vCPUs (AMD EPYC).", "Together these used 82 vCPU-minutes."]}}